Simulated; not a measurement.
{"formula": "CaNi3RhC", "space_group": "P6/mmm", "property": "Bader charges", "method": {"name": "r²SCAN, with Bader's analysis of the density", "program": "our DFT code", "known_error": "In our tests on over 100 crystals, our DFT code's and VASP's mean charges of an element differed by 0.01 e in the median, and by about 0.3 e at most, in perchlorates, where our DFT code's match a calculation with all the electrons."}, "notes": ["A Bader charge is not an oxidation state: in a salt it's usually smaller, and in an alloy it also counts how the atoms share the space.", "Our own script averages the atoms' charges, and gives any maximum of the density on a bond between two like atoms of a non-metal or metalloid to those atoms.", "Electrons between the atoms, as in an electride, count as an atom's unless the density has a maximum there."], "caution": "The crystal's structure or ground state is in some doubt; see the notes after the results.", "structure": {"cell": {"a": 5.04, "c": 6.873}, "sites": [["Ca", "1a", 0, 0, 0], ["Ca", "1b", 0, 0, 0.5], ["Ni", "6i", 0.5, 0, 0.3144], ["Rh", "2c", "1/3", "2/3", 0], ["C", "2d", "1/3", "2/3", 0.5]], "relaxed_in": "r²SCAN", "starting_structure": "a calculated one, made by putting other elements into a structure from the Materials Project or the Crystallography Open Database and relaxing it with the learned potential PET-OMat"}, "values": {"mean_charges_e": {"Ca": 1.34, "Ni": 0.07, "Rh": -0.58, "C": -0.96}, "mean_basin_volumes_Å3": {"Ca": 12.1, "Ni": 12.2, "Rh": 18.5, "C": 8.4}}, "ground_state": {"method": "r²SCAN", "program": "our DFT code", "energy_above_hull_meV_per_atom": 55, "magnetic_order": "antiferromagnetic", "kind_of_order_is_decided_in_this_method": false}, "notes_on_the_results": {"notes": ["The remaining notes are on the crystal's structure and ground state.", "The magnetic order is undecided, since the lowest states are too close to rank with confidence. DFT often gives a metal weak moments that the real one lacks, so this one's may not be real.", "The ground state leaves out spin–orbit coupling, which is strong on Rh, and can change or remove the moments, and with them the order and any gap."]}, "run_times": {"this_property": ["Our DFT code, r²SCAN single point with Bader charges (24 atoms, 400 k-points, spin-polarised): 44 s on 16 vCPUs (AMD EPYC)."]}}